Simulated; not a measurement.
{"formula": "SnB5O7F3", "space_group": "Cmc2_1", "property": "shifts of the vibrations at Γ with pressure", "method": {"name": "harmonic modes at Γ, from force constants by perturbation theory in r²SCAN, in cells with 2% less and more volume, with the shape and atoms relaxed", "program": "The DFT code, with our own scripts for the modes and their slopes", "known_error": "In our tests on 14 insulators without moments, half of 62 measured slopes, all under 10 cm⁻¹ per GPa, were met within 0.4, and nine in ten within 1.1."}, "notes": ["A Grüneisen parameter is −d ln ν/d ln V, and a slope is that times the frequency over the bulk modulus, both at zero pressure and 0 K.", "Under 50 cm⁻¹ neither a Grüneisen parameter nor a slope counts as a value, since a small error in the forces can change them much.", "In our tests, two codes' Grüneisen parameters differed by up to 0.15 for lines above 170 cm⁻¹, and mostly by up to 0.4 for those from 90 to 150, and none under 90 was compared. For a line near 90 cm⁻¹ that pressure softens fast, they were −5.9 and −4.4.", "Polar modes are taken at their transverse frequencies.", "The values leave out spin–orbit coupling.", "The remaining notes are on the crystal's structure and ground state.", "The gap in r²SCAN is typically 20 to 30% too narrow, by our tests.", "With spin–orbit coupling a gap in r²SCAN is usually too narrow, so it needn't be nearer the real one than the gap without."], "structure": {"cell": {"a": 9.973, "b": 8.668, "c": 8.098}, "sites": [["Sn", "4a", 0, 0.2233, 0], ["B", "4a", 0, 0.1804, 0.3765], ["B", "8b", 0.136, 0.359, 0.5698], ["B", "8b", 0.2347, 0.2423, 0.312], ["O", "4a", 0, 0.3157, 0.4905], ["O", "8b", 0.1146, 0.1769, 0.2684], ["O", "8b", 0.1515, 0.2759, 0.7227], ["O", "8b", 0.2436, 0.3249, 0.4549], ["F", "4a", 0, 0.0459, 0.4816], ["F", "8b", 0.134, 0.4811, 0.099]], "relaxed_in": "r²SCAN", "starting_structure": "a guess, made by putting other elements into another crystal's structure, and relaxing or resizing it with learned potentials"}, "values": {"highest_mode_slope_cm-1_per_GPa": 1.4, "highest_mode_gruneisen_parameter": 0.03, "least_gruneisen_parameter_of_modes_from_50_cm-1": null, "modes": [{"frequency_cm-1": 40, "symmetry": "A2", "allowed_in": "Raman", "gruneisen_parameter": null, "slope_cm-1_per_GPa": null, "kinetic_energy_and_motion": "F 52%, O 39%"}, {"frequency_cm-1": 41, "symmetry": "B1", "allowed_in": "Raman and infrared", "gruneisen_parameter": null, "slope_cm-1_per_GPa": null, "kinetic_energy_and_motion": "Sn 34%, O 30%, F 26%"}, {"frequency_cm-1": 67, "symmetry": "A1", "allowed_in": "Raman and infrared", "gruneisen_parameter": 1.4, "slope_cm-1_per_GPa": 2.4, "kinetic_energy_and_motion": "Sn 76%"}, {"frequency_cm-1": 79, "symmetry": "A2", "allowed_in": "Raman", "gruneisen_parameter": 1.5, "slope_cm-1_per_GPa": 3.3, "kinetic_energy_and_motion": "Sn 97%"}, {"frequency_cm-1": 80, "symmetry": "A1", "allowed_in": "Raman and infrared", "gruneisen_parameter": 1.8, "slope_cm-1_per_GPa": 4.0, "kinetic_energy_and_motion": "Sn 40%, F 34%, O 19%"}, {"frequency_cm-1": 88, "symmetry": "B1", "allowed_in": "Raman and infrared", "gruneisen_parameter": 1.1, "slope_cm-1_per_GPa": 2.6, "kinetic_energy_and_motion": "F 35%, Sn 28%, O 27%"}, {"frequency_cm-1": 88, "symmetry": "B2", "allowed_in": "Raman and infrared", "gruneisen_parameter": 0.5, "slope_cm-1_per_GPa": 1.1, "kinetic_energy_and_motion": "Sn 86%"}, {"frequency_cm-1": 90, "symmetry": "A1", "allowed_in": "Raman and infrared", "gruneisen_parameter": 0.9, "slope_cm-1_per_GPa": 2.2, "kinetic_energy_and_motion": "O 44%, Sn 29%"}, {"frequency_cm-1": 101, "symmetry": "B2", "allowed_in": "Raman and infrared", "gruneisen_parameter": 0.7, "slope_cm-1_per_GPa": 2.0, "kinetic_energy_and_motion": "Sn 55%, O 21%, F 16%"}, {"frequency_cm-1": 117, "symmetry": "A2", "allowed_in": "Raman", "gruneisen_parameter": 0.9, "slope_cm-1_per_GPa": 2.8, "kinetic_energy_and_motion": "F 65%, O 32%"}, {"frequency_cm-1": 118, "symmetry": "B1", "allowed_in": "Raman and infrared", "gruneisen_parameter": 1.0, "slope_cm-1_per_GPa": 3.0, "kinetic_energy_and_motion": "O 64%, F 26%"}, {"frequency_cm-1": 126, "symmetry": "B2", "allowed_in": "Raman and infrared", "gruneisen_parameter": null, "slope_cm-1_per_GPa": null, "kinetic_energy_and_motion": "F 43%, O 33%, Sn 17%"}, {"frequency_cm-1": 138, "symmetry": "B2", "allowed_in": "Raman and infrared", "gruneisen_parameter": 1.1, "slope_cm-1_per_GPa": 3.9, "kinetic_energy_and_motion": "F 47%, O 47%"}, {"frequency_cm-1": 140, "symmetry": "B1", "allowed_in": "Raman and infrared", "gruneisen_parameter": 1.7, "slope_cm-1_per_GPa": 6.4, "kinetic_energy_and_motion": "F 59%, O 38%"}, {"frequency_cm-1": 141, "symmetry": "A2", "allowed_in": "Raman", "gruneisen_parameter": 1.2, "slope_cm-1_per_GPa": 4.8, "kinetic_energy_and_motion": "O 66%, B 18%, F 15%"}, {"frequency_cm-1": 152, "symmetry": "A1", "allowed_in": "Raman and infrared", "gruneisen_parameter": 2.9, "slope_cm-1_per_GPa": 11.8, "kinetic_energy_and_motion": "O 46%, F 31%"}, {"frequency_cm-1": 167, "symmetry": "A1", "allowed_in": "Raman and infrared", "gruneisen_parameter": 2.1, "slope_cm-1_per_GPa": 9.7, "kinetic_energy_and_motion": "O 53%, F 29%"}, {"frequency_cm-1": 185, "symmetry": "A2", "allowed_in": "Raman", "gruneisen_parameter": 0.52, "slope_cm-1_per_GPa": 2.6, "kinetic_energy_and_motion": "F 59%, O 33%"}, {"frequency_cm-1": 208, "symmetry": "B2", "allowed_in": "Raman and infrared", "gruneisen_parameter": 1.15, "slope_cm-1_per_GPa": 6.5, "kinetic_energy_and_motion": "F 59%, O 33%"}, {"frequency_cm-1": 228, "symmetry": "A1", "allowed_in": "Raman and infrared", "gruneisen_parameter": 1.53, "slope_cm-1_per_GPa": 9.4, "kinetic_energy_and_motion": "F 58%, O 37%"}, {"frequency_cm-1": 235, "symmetry": "A2", "allowed_in": "Raman", "gruneisen_parameter": 0.93, "slope_cm-1_per_GPa": 5.9, "kinetic_energy_and_motion": "O 67%, B 19%"}, {"frequency_cm-1": 274, "symmetry": "B1", "allowed_in": "Raman and infrared", "gruneisen_parameter": 0.45, "slope_cm-1_per_GPa": 3.3, "kinetic_energy_and_motion": "F 62%, O 26%"}, {"frequency_cm-1": 277, "symmetry": "B2", "allowed_in": "Raman and infrared", "gruneisen_parameter": -0.23, "slope_cm-1_per_GPa": -1.7, "kinetic_energy_and_motion": "O 56%, F 35%"}, {"frequency_cm-1": 282, "symmetry": "A2", "allowed_in": "Raman", "gruneisen_parameter": 0.54, "slope_cm-1_per_GPa": 4.1, "kinetic_energy_and_motion": "O 46%, F 40%"}, {"frequency_cm-1": 289, "symmetry": "A1", "allowed_in": "Raman and infrared", "gruneisen_parameter": 0.21, "slope_cm-1_per_GPa": 1.7, "kinetic_energy_and_motion": "F 75%, O 20%"}, {"frequency_cm-1": 296, "symmetry": "B1", "allowed_in": "Raman and infrared", "gruneisen_parameter": -0.53, "slope_cm-1_per_GPa": -4.2, "kinetic_energy_and_motion": "O 52%, F 41%"}, {"frequency_cm-1": 299, "symmetry": "B2", "allowed_in": "Raman and infrared", "gruneisen_parameter": 0.21, "slope_cm-1_per_GPa": 1.7, "kinetic_energy_and_motion": "F 64%, O 30%"}, {"frequency_cm-1": 313, "symmetry": "A2", "allowed_in": "Raman", "gruneisen_parameter": 0.24, "slope_cm-1_per_GPa": 2.0, "kinetic_energy_and_motion": "O 62%, F 27%"}, {"frequency_cm-1": 324, "symmetry": "B1", "allowed_in": "Raman and infrared", "gruneisen_parameter": 0.28, "slope_cm-1_per_GPa": 2.5, "kinetic_energy_and_motion": "O 72%, F 21%"}, {"frequency_cm-1": 326, "symmetry": "A1", "allowed_in": "Raman and infrared", "gruneisen_parameter": 0.56, "slope_cm-1_per_GPa": 4.9, "kinetic_energy_and_motion": "O 53%, F 36%"}, {"frequency_cm-1": 341, "symmetry": "B2", "allowed_in": "Raman and infrared", "gruneisen_parameter": 0.58, "slope_cm-1_per_GPa": 5.3, "kinetic_energy_and_motion": "O 66%, F 19%"}, {"frequency_cm-1": 378, "symmetry": "A1", "allowed_in": "Raman and infrared", "gruneisen_parameter": 0.23, "slope_cm-1_per_GPa": 2.4, "kinetic_energy_and_motion": "O 79%"}, {"frequency_cm-1": 399, "symmetry": "B2", "allowed_in": "Raman and infrared", "gruneisen_parameter": 0.28, "slope_cm-1_per_GPa": 3.0, "kinetic_energy_and_motion": "O 59%, F 22%, B 19%"}, {"frequency_cm-1": 404, "symmetry": "B1", "allowed_in": "Raman and infrared", "gruneisen_parameter": 0.15, "slope_cm-1_per_GPa": 1.6, "kinetic_energy_and_motion": "O 60%, B 23%, F 17%"}, {"frequency_cm-1": 412, "symmetry": "A2", "allowed_in": "Raman", "gruneisen_parameter": 0.12, "slope_cm-1_per_GPa": 1.4, "kinetic_energy_and_motion": "O 63%, B 21%, F 15%"}, {"frequency_cm-1": 431, "symmetry": "B2", "allowed_in": "Raman and infrared", "gruneisen_parameter": 0.26, "slope_cm-1_per_GPa": 3.0, "kinetic_energy_and_motion": "O 74%, B 16%"}, {"frequency_cm-1": 442, "symmetry": "A2", "allowed_in": "Raman", "gruneisen_parameter": 0.1, "slope_cm-1_per_GPa": 1.1, "kinetic_energy_and_motion": "O 54%, F 26%, B 21%"}, {"frequency_cm-1": 458, "symmetry": "A1", "allowed_in": "Raman and infrared", "gruneisen_parameter": 0.14, "slope_cm-1_per_GPa": 1.7, "kinetic_energy_and_motion": "O 68%, F 19%"}, {"frequency_cm-1": 490, "symmetry": "B1", "allowed_in": "Raman and infrared", "gruneisen_parameter": 0.23, "slope_cm-1_per_GPa": 3.1, "kinetic_energy_and_motion": "O 51%, F 35%"}, {"frequency_cm-1": 491, "symmetry": "A1", "allowed_in": "Raman and infrared", "gruneisen_parameter": 0.22, "slope_cm-1_per_GPa": 2.9, "kinetic_energy_and_motion": "O 59%, F 32%"}, {"frequency_cm-1": 498, "symmetry": "B2", "allowed_in": "Raman and infrared", "gruneisen_parameter": 0.13, "slope_cm-1_per_GPa": 1.8, "kinetic_energy_and_motion": "O 57%, F 27%, B 15%"}, {"frequency_cm-1": 521, "symmetry": "A2", "allowed_in": "Raman", "gruneisen_parameter": 0.06, "slope_cm-1_per_GPa": 0.9, "kinetic_energy_and_motion": "F 46%, O 41%"}, {"frequency_cm-1": 532, "symmetry": "B1", "allowed_in": "Raman and infrared", "gruneisen_parameter": 0.12, "slope_cm-1_per_GPa": 1.7, "kinetic_energy_and_motion": "O 53%, B 34%"}, {"frequency_cm-1": 547, "symmetry": "B2", "allowed_in": "Raman and infrared", "gruneisen_parameter": 0.32, "slope_cm-1_per_GPa": 4.8, "kinetic_energy_and_motion": "F 49%, O 42%"}, {"frequency_cm-1": 550, "symmetry": "A1", "allowed_in": "Raman and infrared", "gruneisen_parameter": 0.27, "slope_cm-1_per_GPa": 4.0, "kinetic_energy_and_motion": "F 51%, O 31%, B 18%"}, {"frequency_cm-1": 553, "symmetry": "A2", "allowed_in": "Raman", "gruneisen_parameter": 0.18, "slope_cm-1_per_GPa": 2.6, "kinetic_energy_and_motion": "O 67%, B 22%"}, {"frequency_cm-1": 587, "symmetry": "B2", "allowed_in": "Raman and infrared", "gruneisen_parameter": 0.11, "slope_cm-1_per_GPa": 1.8, "kinetic_energy_and_motion": "O 49%, B 40%"}, {"frequency_cm-1": 588, "symmetry": "A1", "allowed_in": "Raman and infrared", "gruneisen_parameter": 0.37, "slope_cm-1_per_GPa": 5.9, "kinetic_energy_and_motion": "O 66%, F 25%"}, {"frequency_cm-1": 596, "symmetry": "B1", "allowed_in": "Raman and infrared", "gruneisen_parameter": 0.21, "slope_cm-1_per_GPa": 3.3, "kinetic_energy_and_motion": "O 71%, B 22%"}, {"frequency_cm-1": 600, "symmetry": "A1", "allowed_in": "Raman and infrared", "gruneisen_parameter": 0.0, "slope_cm-1_per_GPa": 0.0, "kinetic_energy_and_motion": "O 61%, B 32%"}, {"frequency_cm-1": 634, "symmetry": "B2", "allowed_in": "Raman and infrared", "gruneisen_parameter": 0.24, "slope_cm-1_per_GPa": 4.2, "kinetic_energy_and_motion": "O 69%, F 16%"}, {"frequency_cm-1": 661, "symmetry": "A1", "allowed_in": "Raman and infrared", "gruneisen_parameter": -0.13, "slope_cm-1_per_GPa": -2.4, "kinetic_energy_and_motion": "B 69%, O 28%"}, {"frequency_cm-1": 662, "symmetry": "B1", "allowed_in": "Raman and infrared", "gruneisen_parameter": 0.09, "slope_cm-1_per_GPa": 1.7, "kinetic_energy_and_motion": "B 50%, O 45%"}, {"frequency_cm-1": 668, "symmetry": "A2", "allowed_in": "Raman", "gruneisen_parameter": -0.16, "slope_cm-1_per_GPa": -2.8, "kinetic_energy_and_motion": "B 64%, O 34%"}, {"frequency_cm-1": 668, "symmetry": "B2", "allowed_in": "Raman and infrared", "gruneisen_parameter": -0.05, "slope_cm-1_per_GPa": -0.9, "kinetic_energy_and_motion": "B 68%, O 30%"}, {"frequency_cm-1": 688, "symmetry": "B1", "allowed_in": "Raman and infrared", "gruneisen_parameter": -0.02, "slope_cm-1_per_GPa": -0.3, "kinetic_energy_and_motion": "B 56%, O 37%"}, {"frequency_cm-1": 696, "symmetry": "B2", "allowed_in": "Raman and infrared", "gruneisen_parameter": 0.23, "slope_cm-1_per_GPa": 4.4, "kinetic_energy_and_motion": "O 54%, B 31%"}, {"frequency_cm-1": 714, "symmetry": "A2", "allowed_in": "Raman", "gruneisen_parameter": 0.19, "slope_cm-1_per_GPa": 3.6, "kinetic_energy_and_motion": "O 65%, B 29%"}, {"frequency_cm-1": 721, "symmetry": "A1", "allowed_in": "Raman and infrared", "gruneisen_parameter": 0.17, "slope_cm-1_per_GPa": 3.4, "kinetic_energy_and_motion": "O 46%, B 46%"}, {"frequency_cm-1": 767, "symmetry": "A2", "allowed_in": "Raman", "gruneisen_parameter": 0.27, "slope_cm-1_per_GPa": 5.7, "kinetic_energy_and_motion": "B 62%, O 36%; stretches B–O"}, {"frequency_cm-1": 777, "symmetry": "B1", "allowed_in": "Raman and infrared", "gruneisen_parameter": 0.37, "slope_cm-1_per_GPa": 7.8, "kinetic_energy_and_motion": "O 66%, B 30%; stretches B–O"}, {"frequency_cm-1": 781, "symmetry": "A2", "allowed_in": "Raman", "gruneisen_parameter": 0.32, "slope_cm-1_per_GPa": 6.8, "kinetic_energy_and_motion": "O 89%; stretches B–O"}, {"frequency_cm-1": 797, "symmetry": "B2", "allowed_in": "Raman and infrared", "gruneisen_parameter": 0.12, "slope_cm-1_per_GPa": 2.5, "kinetic_energy_and_motion": "O 44%, B 38%, F 18%"}, {"frequency_cm-1": 801, "symmetry": "B1", "allowed_in": "Raman and infrared", "gruneisen_parameter": 0.23, "slope_cm-1_per_GPa": 5.0, "kinetic_energy_and_motion": "O 64%, B 26%"}, {"frequency_cm-1": 818, "symmetry": "A1", "allowed_in": "Raman and infrared", "gruneisen_parameter": 0.18, "slope_cm-1_per_GPa": 4.0, "kinetic_energy_and_motion": "B 42%, O 42%, F 15%"}, {"frequency_cm-1": 835, "symmetry": "A1", "allowed_in": "Raman and infrared", "gruneisen_parameter": 0.11, "slope_cm-1_per_GPa": 2.5, "kinetic_energy_and_motion": "O 66%, B 29%; stretches B–O"}, {"frequency_cm-1": 837, "symmetry": "B2", "allowed_in": "Raman and infrared", "gruneisen_parameter": 0.13, "slope_cm-1_per_GPa": 2.9, "kinetic_energy_and_motion": "O 57%, B 39%; stretches B–O"}, {"frequency_cm-1": 861, "symmetry": "B1", "allowed_in": "Raman and infrared", "gruneisen_parameter": 0.12, "slope_cm-1_per_GPa": 2.7, "kinetic_energy_and_motion": "O 59%, B 40%"}, {"frequency_cm-1": 923, "symmetry": "B2", "allowed_in": "Raman and infrared", "gruneisen_parameter": 0.16, "slope_cm-1_per_GPa": 4.0, "kinetic_energy_and_motion": "B 55%, O 39%"}, {"frequency_cm-1": 959, "symmetry": "A1", "allowed_in": "Raman and infrared", "gruneisen_parameter": 0.16, "slope_cm-1_per_GPa": 4.2, "kinetic_energy_and_motion": "B 63%, O 28%; stretches B–O and B–F"}, {"frequency_cm-1": 974, "symmetry": "A2", "allowed_in": "Raman", "gruneisen_parameter": 0.14, "slope_cm-1_per_GPa": 3.7, "kinetic_energy_and_motion": "B 56%, O 33%; stretches B–O and B–F"}, {"frequency_cm-1": 988, "symmetry": "A1", "allowed_in": "Raman and infrared", "gruneisen_parameter": 0.07, "slope_cm-1_per_GPa": 1.8, "kinetic_energy_and_motion": "O 51%, B 47%"}, {"frequency_cm-1": 993, "symmetry": "A2", "allowed_in": "Raman", "gruneisen_parameter": 0.24, "slope_cm-1_per_GPa": 6.5, "kinetic_energy_and_motion": "B 68%, O 26%; stretches B–O"}, {"frequency_cm-1": 1003, "symmetry": "A1", "allowed_in": "Raman and infrared", "gruneisen_parameter": 0.19, "slope_cm-1_per_GPa": 5.2, "kinetic_energy_and_motion": "B 75%, O 24%; stretches B–O"}, {"frequency_cm-1": 1015, "symmetry": "B1", "allowed_in": "Raman and infrared", "gruneisen_parameter": 0.18, "slope_cm-1_per_GPa": 4.9, "kinetic_energy_and_motion": "B 77%; stretches B–F and B–O"}, {"frequency_cm-1": 1023, "symmetry": "B2", "allowed_in": "Raman and infrared", "gruneisen_parameter": 0.15, "slope_cm-1_per_GPa": 4.2, "kinetic_energy_and_motion": "O 49%, B 48%; stretches B–O"}, {"frequency_cm-1": 1053, "symmetry": "B2", "allowed_in": "Raman and infrared", "gruneisen_parameter": 0.14, "slope_cm-1_per_GPa": 4.0, "kinetic_energy_and_motion": "B 76%; stretches B–F"}, {"frequency_cm-1": 1060, "symmetry": "A2", "allowed_in": "Raman", "gruneisen_parameter": 0.19, "slope_cm-1_per_GPa": 5.4, "kinetic_energy_and_motion": "B 51%, O 49%; stretches B–O"}, {"frequency_cm-1": 1073, "symmetry": "B1", "allowed_in": "Raman and infrared", "gruneisen_parameter": 0.3, "slope_cm-1_per_GPa": 8.7, "kinetic_energy_and_motion": "B 66%, O 33%; stretches B–O"}, {"frequency_cm-1": 1073, "symmetry": "A1", "allowed_in": "Raman and infrared", "gruneisen_parameter": 0.12, "slope_cm-1_per_GPa": 3.6, "kinetic_energy_and_motion": "B 75%, O 18%; stretches B–F and B–O"}, {"frequency_cm-1": 1088, "symmetry": "B2", "allowed_in": "Raman and infrared", "gruneisen_parameter": 0.17, "slope_cm-1_per_GPa": 4.9, "kinetic_energy_and_motion": "B 80%, O 19%; stretches B–O"}, {"frequency_cm-1": 1183, "symmetry": "A1", "allowed_in": "Raman and infrared", "gruneisen_parameter": 0.13, "slope_cm-1_per_GPa": 4.1, "kinetic_energy_and_motion": "O 60%, B 39%; stretches B–O"}, {"frequency_cm-1": 1188, "symmetry": "A2", "allowed_in": "Raman", "gruneisen_parameter": 0.23, "slope_cm-1_per_GPa": 7.5, "kinetic_energy_and_motion": "B 54%, O 45%; stretches B–O"}, {"frequency_cm-1": 1198, "symmetry": "B1", "allowed_in": "Raman and infrared", "gruneisen_parameter": 0.13, "slope_cm-1_per_GPa": 4.3, "kinetic_energy_and_motion": "O 51%, B 49%; stretches B–O"}, {"frequency_cm-1": 1208, "symmetry": "B2", "allowed_in": "Raman and infrared", "gruneisen_parameter": 0.14, "slope_cm-1_per_GPa": 4.5, "kinetic_energy_and_motion": "O 56%, B 44%; stretches B–O"}, {"frequency_cm-1": 1334, "symmetry": "A2", "allowed_in": "Raman", "gruneisen_parameter": 0.16, "slope_cm-1_per_GPa": 5.8, "kinetic_energy_and_motion": "B 71%, O 28%; stretches B–O"}, {"frequency_cm-1": 1341, "symmetry": "B1", "allowed_in": "Raman and infrared", "gruneisen_parameter": 0.21, "slope_cm-1_per_GPa": 7.5, "kinetic_energy_and_motion": "B 75%, O 25%; stretches B–O"}, {"frequency_cm-1": 1356, "symmetry": "A1", "allowed_in": "Raman and infrared", "gruneisen_parameter": 0.09, "slope_cm-1_per_GPa": 3.4, "kinetic_energy_and_motion": "B 72%, O 28%; stretches B–O"}, {"frequency_cm-1": 1386, "symmetry": "A2", "allowed_in": "Raman", "gruneisen_parameter": 0.09, "slope_cm-1_per_GPa": 3.4, "kinetic_energy_and_motion": "B 77%, O 23%; stretches B–O"}, {"frequency_cm-1": 1409, "symmetry": "A1", "allowed_in": "Raman and infrared", "gruneisen_parameter": 0.11, "slope_cm-1_per_GPa": 4.0, "kinetic_energy_and_motion": "B 69%, O 31%; stretches B–O"}, {"frequency_cm-1": 1410, "symmetry": "B2", "allowed_in": "Raman and infrared", "gruneisen_parameter": 0.12, "slope_cm-1_per_GPa": 4.5, "kinetic_energy_and_motion": "B 69%, O 30%; stretches B–O"}, {"frequency_cm-1": 1435, "symmetry": "B1", "allowed_in": "Raman and infrared", "gruneisen_parameter": 0.08, "slope_cm-1_per_GPa": 3.0, "kinetic_energy_and_motion": "B 70%, O 29%; stretches B–O"}, {"frequency_cm-1": 1477, "symmetry": "B2", "allowed_in": "Raman and infrared", "gruneisen_parameter": 0.03, "slope_cm-1_per_GPa": 1.4, "kinetic_energy_and_motion": "B 68%, O 31%; stretches B–O"}], "bulk_modulus_GPa": 37, "percent_change_of_axes_for_1_percent_of_volume": {"a": 0.11, "b": 0.44, "c": 0.44}}, "ground_state": {"method": "r²SCAN", "program": "dft", "energy_above_hull_meV_per_atom": 0, "magnetic_order": "none"}, "notes_on_the_results": {"notes": ["The line at 126 cm⁻¹ moves too unevenly on the two sides to have a single slope. Squeezing and stretching give Grüneisen parameters of 3.08 and 1.83. Any other figure for such a line is the mean of the two sides', and counts as no value.", "A separate calculation of its harmonic spectrum, by frozen waves, found no imaginary mode at its own wavevectors."]}, "run_times": {"this_property": ["r²SCAN relaxation in a fixed cell, 8 runs (32 atoms, 128 k-points): from 20 s (1 step) to 57 s (7 steps) on 16 vCPUs (AMD EPYC), summing to 5.1 min.", "r²SCAN DFPT Γ-point phonons with their ground state, 3 runs (32 atoms, 32 k-points): 98 s to 1.9 min each on 16 vCPUs (Intel Xeon), summing to 5.5 min.", "Together these used 2.8 vCPU-hours."]}}